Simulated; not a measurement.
{"formula": "TeSeO4", "space_group": "Cc", "property": "large polarons", "method": {"name": "r²SCAN, by Fröhlich's model and Feynman's solution of it, from the band masses, the Born charges and the vibrations at Γ", "program": "dft", "known_error": "In our tests on six simple semiconductors and halides, the electrons' coupling lay within 20% of the value that follows from measurements in five (listed by Devreese, arXiv:cond-mat/0004497) and was half of it in CuCl (whose measured phonon we took from memory), and holes, edges of d or f bands and compounds of Pb, Bi or Po weren't tested."}, "notes": ["Spin–orbit coupling is left out. Where the edge is made of the p, d or f levels of Te or Se, it can change a mass severalfold, and the other values change with the mass.", "Masses are in electron masses, at the polar phonons' energy from each band edge, and α is the Fröhlich coupling. The model leaves out short-range forces, which can trap a carrier whatever its α.", "Here k is in the reciprocal vectors of the cell that is given.", "The remaining notes are on the crystal's structure and ground state.", "The gap in r²SCAN is typically 20 to 30% too narrow, by our tests.", "With spin–orbit coupling a gap in r²SCAN is usually too narrow, so it needn't be nearer the real one than the gap without."], "caution": "Some of these results are doubtful; see the notes after them.", "structure": {"cell": {"a": 8.078, "b": 12.558, "c": 4.461, "beta": 123.4}, "sites": [["Te", "4a", 0, 0.1107, 0], ["Se", "4a", 0.0015, 0.3777, 0.2584], ["O", "4a", 0.1882, 0.3902, 0.1808], ["O", "4a", 0.3147, 0.1068, 0.3124], ["O", "4a", 0.4979, 0.4528, 0.885], ["O", "4a", 0.4988, 0.2544, 0.8238]], "relaxed_in": "r²SCAN", "starting_structure": "a measured one from the Crystallography Open Database"}, "values": {"electron_frohlich_coupling": null, "electron_polaron_binding_meV": null, "electron_polaron_mass_m_e": null, "hole_frohlich_coupling": null, "hole_polaron_binding_meV": null, "hole_polaron_mass_m_e": null, "mean_longitudinal_polar_phonon_meV": null}, "ground_state": {"method": "r²SCAN", "program": "dft", "energy_above_hull_meV_per_atom": 0, "magnetic_order": "none"}, "notes_on_the_results": {"notes": ["A polar vibration is so soft that the coupling depends on small errors in the forces. The lowest polar one lies at 18 cm⁻¹, and its kinetic energy is 75% O and 20% Se.", "ε∞ is 4.34 and ε₀ is too large to be sure of, and 1/ε∞ − 1/ε₀, as a mean over directions, is 0.203. The longitudinal polar modes that screen most lie between 4 and 95 meV. One mean stands for them only roughly. Of all this, only ε∞ counts as a value.", "Electrons, at a point near k = (0.13, 0.51, 0.37): the conductivity mass is 0.52, and α uses ⟨√m⟩² = 0.70. Summed over the polar modes, α is 3.60, and with a mean phonon of 40 meV the length √(ħ/2mω) is 11.7 Å. The polaron is bound by 151 meV, and its mass is 1.9. With the band's anisotropy, the coupling is taken to add to the polaron's mass as α = 4.90 would in a round band. By direction and band, the masses run from about 0.23 to 2.4 or more, so one mass stands for them only roughly. None of these numbers for the electrons counts as a value, since they rest on that soft vibration, and since in r²SCAN another valley, or a flat stretch of the band, lies within 0.05 eV of their edge, and the model leaves that out.", "Holes, at a point near k = (0.17, 0.5, −0.5): the conductivity mass is 1.4, and α uses ⟨√m⟩² = 2.0. Summed over the polar modes, α is 6.01, and with a mean phonon of 40 meV the length √(ħ/2mω) is 6.9 Å. The polaron is bound by 272 meV, and its mass is 18. With the band's anisotropy, the coupling is taken to add to the polaron's mass as α = 6.89 would in a round band. By direction and band, the masses run from about 0.87 to 20 or more, so one mass stands for them only roughly. The polaron's binding and mass are unsure, since so strongly coupled a carrier may well trap itself and hop, which a large polaron's model doesn't describe. None of these numbers for the holes counts as a value, since they rest on that soft vibration, and since in r²SCAN another valley, or a flat stretch of the band, lies within 0.05 eV of their edge, and the model leaves that out.", "The lowest vibration at Γ, at 18 cm⁻¹, is too near zero to tell whether the crystal would distort.", "The remaining notes are on the crystal's structure and ground state.", "The crystal's structure is within 0.1 Å of space group Ima2.", "The crystal's relaxation began in space group P1 with 12 atoms in the primitive cell, and ended within 0.03 Å of the higher symmetry of space group Cc."]}, "run_times": {"this_property": ["r²SCAN DFPT Γ-point phonons, permittivity and Born charges with their ground state (12 atoms, 45 k-points, 96-point k-mesh for the field's response in a reduced basis): 9.0 min on 16 vCPUs (AMD EPYC).", "r²SCAN DFPT Γ-point phonons with their ground state (12 atoms, 200 k-points): 26 min on 16 vCPUs (AMD EPYC).", "r²SCAN single point with band energies, 2 runs (12 atoms, 45 k-points, bands at 393 k-points): 20 to 21 s each on 16 vCPUs (AMD EPYC).", "r²SCAN single point with band energies, 5 runs (12 atoms, 45 k-points): from 13 s (bands at 1 k-point) to 49 s (bands at 15 k-points) on 4 vCPUs, summing to 1.9 min.", "Together these used 9.7 vCPU-hours."]}}